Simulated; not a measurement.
{"formula": "FeTiO3", "space_group": "P1", "property": "magnetic ordering temperature, exchange couplings and magnons", "method": {"name": "r²SCAN+U (U = 2.5 eV on Fe and 1.4 eV on Ti) fit to collinear orders' energies, with a classical Monte Carlo", "program": "The DFT code and UppASD 6.0.2", "known_error": "On oxides and fluorides with a U it was mostly too low, and came within a quarter of the measured ordering temperature for 7 of 9 in our first test but only 1 of 11 in a second, where it gave 0.1 to 2 times the measured one, and it was far too high for a ferromagnetic iodide."}, "notes": ["The couplings are from the energies of collinear orders, with the relaxed crystal held. 24 runs were made, in cells of up to 40 atoms. The k-meshes have 24 to 48 points.", "The Curie–Weiss temperature is much rougher than an ordering temperature, and can have the wrong sign where couplings compete.", "A coupling's neighbours are the number of such pairs that an atom of its first site has, on average.", "With the same couplings, quantum spins S would have mean-field and Curie–Weiss temperatures (S + 1)/S times as large as these classical ones.", "With a U the couplings and magnons may still be too strong. Classical spins order too low, which can hide that in the temperature.", "An element's sites are numbered as they come in the structure.", "The remaining notes are on the crystal's structure and ground state.", "The crystal's structure is within 0.1 Å of space group P-1.", "In our tests on oxides, the gap in r²SCAN with a U missed measured ones by 0.5 eV on average, and was about as often too wide as too narrow.", "r²SCAN+U can choose the wrong magnetic order, or give one to a crystal that really has none.", "With a U, an order of the d orbitals can distort a crystal far more than it really does."], "caution": "Some of these results are doubtful; see the notes after them.", "values": {"neel_temperature_K": 20, "mean_field_temperature_K": 65, "curie_weiss_temperature_K": 44, "model_keeps_the_order": true, "magnon_bandwidth_meV": 15, "fastest_magnon_speed_km_per_s": 1.2, "mean_spins_with_what_they_induce_μB": {"Fe1": 4.0, "Fe2": 4.0}, "chief_couplings": [{"pair": "Fe1–Fe2", "distance_Å": 2.99, "neighbours": 2, "spins": "parallel", "J_meV": 7.07}, {"pair": "Fe1–Fe2", "distance_Å": 3.03, "neighbours": 1, "spins": "opposed", "J_meV": -2.76}]}, "measured": ["The measured magnetic order is antiferromagnetic, in ferromagnetic planes stacked antiferromagnetically along c, at low temperature (quoted by Iida et al., Scientific Reports, 2022).", "The measured Néel temperature is 58 K (quoted by Iida et al., Scientific Reports, 2022).", "A real order can be non-collinear, or repeat over a longer distance than any of the few arrangements that are calculated.", "Measured on FeTiO3 (ilmenite, R-3): Curie-Weiss temperature 17 K.", "Measured on FeTiO3 (ilmenite, R-3): Néel temperature 57 K.", "Measured on FeTiO3 (ilmenite, R-3): Néel temperature -215 °C, or 58 K.", "Measured on FeTiO3 (ilmenite, R-3): Néel temperature 55 K (approximate)."], "structure": {"cell": {"a": 5.078, "b": 5.108, "c": 5.515, "alpha": 116.76, "beta": 90.01, "gamma": 119.75}, "sites": [["Fe", "1a", 0, 0, 0], ["Fe", "1a", 0.2949, 0.5789, 0.8706], ["Ti", "1a", 0.501, 0.9979, 0.497], ["Ti", "1a", 0.7912, 0.5811, 0.374], ["O", "1a", 0.0818, 0.7764, 0.1919], ["O", "1a", 0.2027, 0.8017, 0.6663], ["O", "1a", 0.426, 0.5145, 0.2059], ["O", "1a", 0.585, 0.4562, 0.6677], ["O", "1a", 0.6946, 0.1242, 0.2058], ["O", "1a", 0.8633, 0.0686, 0.6753]], "relaxed_in": "r²SCAN+U (U = 2.5 eV on Fe and 1.4 eV on Ti)", "starting_structure": "a measured one from the Crystallography Open Database"}, "ground_state": {"method": "r²SCAN+U", "program": "dft", "energy_above_hull_meV_per_atom": 0, "magnetic_order": "antiferromagnetic"}, "notes_on_the_results": {"notes": ["They are fitted to E = −Σ J e·e over pairs of unit vectors, so a positive J favours parallel spins. There are 7 couplings, out to 5.1 Å, which take in those of longer bonds. Of the couplings, 4 are too small to tell from none, and taken as none. The fit misses the energies by 0.40 meV per spin, where those energies span 18 meV per spin. So large a misfit could hide weak couplings that matter, so the results are rough.", "All of one atom's couplings add up to: Fe1 +16.9, Fe2 +16.9 meV. In such a sum each counts as positive where it favours this order. In the model, parallel spins lie 2.8 meV per spin above this order, with the structure held.", "In the model this order is stable against every small turn, so no spiral, canting or other order lies lower.", "Its layers or chains are hardly coupled, or their couplings cancel, and a lone layer or chain of such spins never quite orders. So the Monte Carlo's figure is only an estimate: the temperature at which the order spreads across the finite sample that was simulated, or across one of its layers. Whether and where the real crystal orders would depend on its anisotropy and on quantum fluctuations, which are left out.", "The magnons are from linear spin-wave theory without anisotropy. The long waves' speed in the slowest direction couldn't be settled.", "The remaining notes are on the crystal's structure and ground state.", "The crystal's relaxation began in space group R-3 with 10 atoms in the primitive cell, and didn't keep that symmetry.", "One compound that might be among its lowest competing phases, Fe₁₅Ti₁₃O₄₂ (from the Materials Project, space group P1, with 70 atoms in its primitive cell), went uncalculated, so the energy above the hull may be too low."]}, "run_times": {"this_property": ["r²SCAN+U single point, 24 runs (spin-polarised): from 28 s (20 atoms, 48 k-points) to 4.1 min (40 atoms, 24 k-points) on 16 vCPUs, summing to 42 min.", "UppASD, classical Heisenberg Monte Carlo temperature scan with the model's ground state and spin waves (4 spins and 6 couplings per cell, supercells of some thousands of spins): 31 s on 16 vCPUs (Intel Xeon).", "Together these used 11 vCPU-hours."]}}